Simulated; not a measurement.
{"formula": "Tl6SeSF2", "space_group": "P1", "property": "orbital make-up of the electronic states", "method": {"name": "r²SCAN+rVV10, with Löwdin's projections of the states", "program": "our DFT code", "known_error": "In our tests on 61 crystals, our DFT code and VASP agreed within 0.05 eV on a centre and 1 point on a share nine times in ten, but another choice of orbitals often changes a share by 10 to 60% of itself, and typically moves a centre by 0.1 eV, or by 0.3 for an early metal's d and 0.7 for a metal's p."}, "notes": ["Our DFT code projects the states on free atoms' orbitals, made orthogonal by Löwdin's method, and our own script averages over energy, so counts and shares are approximate.", "A shell's centre is the mean energy of the middle 80% of its filled states, over all its element's atoms, and its marks are the means around their 10% and 90% points. Its count includes its share of the bonds, so a formally empty shell has one too.", "What a shell has below the lowest energy that is counted, as in the 2s bands of N, O and F, is left out, so its count can be short.", "Energies are from the valence-band top, and states are counted down to −12 eV, or −17 for Tl 6s. A shell may have gaps between its marks, so its centre is a mean and needn't be a level. Weight in a distant band can pull a mark far out, and the centre too.", "The shares of the highest filled and the lowest empty state are means over any states that are degenerate with them. Those within 0.3 eV can differ, since a flatter band nearby can outweigh that state.", "The rest of the states lies in shells that aren't named, such as most elements' outer s, or in no orbital, as between the atoms.", "These states are calculated without spin–orbit coupling, which would split Se 4p and Tl 6p.", "The remaining notes are on the crystal's structure and ground state.", "Without spin–orbit coupling, a narrow gap in r²SCAN+rVV10 of a compound of Sb, Te, Hg or Tl can be too wide as well as too narrow."], "caution": "The crystal's structure or ground state is in some doubt; see the notes after the results.", "values": {"filled_shells": {"Tl 6s": {"electrons_per_atom": 1.7, "centre_eV": -4.6, "lower_mark_eV": -6.6, "upper_mark_eV": -1.0}, "Tl 6p": {"electrons_per_atom": 0.9, "centre_eV": -3.17, "lower_mark_eV": -7.0, "upper_mark_eV": -0.8}, "Se 4p": {"electrons_per_atom": 4.5, "centre_eV": -1.9, "lower_mark_eV": -5.3, "upper_mark_eV": -0.5}, "S 3p": {"electrons_per_atom": 4.6, "centre_eV": -2.09, "lower_mark_eV": -5.5, "upper_mark_eV": -0.6}, "F 2p": {"electrons_per_atom": 5.6, "centre_eV": -4.29, "lower_mark_eV": -6.0, "upper_mark_eV": -2.9}}, "shares_within_0.3_eV_of_the_valence_band_top_percent": {"Tl 6s": 30, "Se 4p": 27, "S 3p": 23, "Tl 6p": 14, "F 2p": 4, "the rest": 1}, "shares_within_0.3_eV_of_the_conduction_band_bottom_percent": {"Tl 6p": 73, "Tl 6s": 10, "S 3p": 2, "Se 4p": 2, "F 2p": 2, "the rest": 11}, "shares_of_the_highest_filled_state_percent": {"Tl 6s": 36, "S 3p": 25, "Se 4p": 22, "Tl 6p": 11, "F 2p": 5, "the rest": 1}, "shares_of_the_lowest_empty_state_percent": {"Tl 6p": 80, "Tl 6s": 4, "the rest": 15}}, "structure": {"cell": {"a": 7.265, "b": 6.863, "c": 6.727, "alpha": 79.32, "beta": 67.89, "gamma": 59.24}, "sites": [["Tl", "1a", 0, 0, 0], ["Tl", "1a", 0.1223, 0.6858, 0.5417], ["Tl", "1a", 0.3169, 0.3094, 0.9854], ["Tl", "1a", 0.4091, 0.0089, 0.5097], ["Tl", "1a", 0.6166, 0.6891, 0.9679], ["Tl", "1a", 0.7812, 0.3001, 0.5262], ["Se", "1a", 0.8767, 0.6588, 0.2692], ["S", "1a", 0.5312, 0.354, 0.2492], ["F", "1a", 0.2369, 0.9485, 0.251], ["F", "1a", 0.4108, 0.6092, 0.7614]], "relaxed_in": "r²SCAN+rVV10", "starting_structure": "a calculated one from the Alexandria database"}, "ground_state": {"method": "r²SCAN+rVV10", "program": "our DFT code", "energy_above_hull_meV_per_atom": 44, "magnetic_order": "none"}, "notes_on_the_results": {"notes": ["The remaining notes are on the crystal's structure and ground state.", "The crystal's relaxation moved far from the starting structure."]}, "run_times": {"this_property": ["Our DFT code, r²SCAN+rVV10 single point with density of states (10 atoms, 5×5×5 k-mesh, 900-point k-mesh for the density of states): 46 s on 16 vCPUs (AMD EPYC)."]}}